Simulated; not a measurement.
{"formula": "SrZnO2", "space_group": "P3_121", "property": "relaxed structure and formation energy", "method": {"name": "r²SCAN", "program": "dft", "known_error": "On oxides and halides in our tests, it missed measured formation enthalpies by 0.07 eV per atom and volumes by 1% on average. Its competing phases and elements may have used any of our builds. Put on one zero, their energies agreed within 0.13 meV per atom in nine of ten, but about one magnetic run in fifty ended in another state."}, "notes": ["A learned potential took the relaxation's first steps, and DFT finished it. No distortion of lower symmetry was looked for, except any that an order of spins or orbitals brings, so the crystal may be unstable against one.", "The hull is built from a list of measured and predicted phases of these elements, in the same method. Most of those were relaxed by a learned potential and then loosely by DFT, which in a few left the potential's cell as it was.", "The formation energy is relative to fcc Sr (ferromagnetic in r²SCAN, unlike the real metal; the moments lower that metal by about 8 meV per Sr atom), hcp Zn and O₂ molecules.", "The gap in r²SCAN is typically 20 to 30% too narrow, by our tests."], "values": {"formation_energy_eV_per_atom": -2.296, "energy_above_hull_meV_per_atom": 27, "cohesive_energy_eV_per_atom": 4.53, "band_gap_eV": 2.74, "gap_is_direct": false, "least_direct_gap_eV": 2.75, "density_g_per_cm3": 5.06, "volume_Å3_per_atom": 15.18, "magnetic_order": "none", "dimensions_of_bonding": 3, "is_polar": false, "nearest_neighbours_Å": {"Zn–O": 1.91, "Sr–O": 2.47}, "neighbours": {"Sr": "6 O (2 at 2.47, 2 at 2.50 and 2 at 3.00 Å) [2 more O at 3.26 Å]", "Zn": "4 O (2 at 1.91 and 2 at 2.01 Å) [ZnO₄ tetrahedron, angles 98 to 127°]", "O": "2 Zn at 1.91 and 2.01 Å (141° apart) and 3 Sr (1 at 2.47, 1 at 2.50 and 1 at 3.00 Å)"}, "shortest_distances_of_other_pairs_Å": {"Sr–Zn": 3.13, "Zn–Zn": 3.69, "Sr–Sr": 3.87}, "lowest_mixture_of_other_formulas": [{"formula": "Sr2ZnO3", "space_group": "Pnma", "share_of_atoms": 0.75, "formation_energy_eV_per_atom": -2.535, "structure_is_by_analogy": true}, {"formula": "ZnO", "space_group": "P6_3mc", "share_of_atoms": 0.25, "formation_energy_eV_per_atom": -1.636, "structure_is_from": "the Materials Project"}], "energy_above_that_mixture_meV_per_atom": 14}, "measured": ["Measured on SrZnO2 (Pnma): band gap 3.95 eV (nanostructure, optical absorption edge).", "Measured on SrZnO2 (Pnma): volume 13.90 Å³/atom (diffraction)."], "structure": {"cell": {"a": 5.681, "c": 6.517}, "sites": [["Sr", "3a", 0.3485, 0, "1/3"], ["Zn", "3b", 0.4061, 0, "5/6"], ["O", "6c", 0.0986, 0.6866, 0.9464]], "relaxed_in": "r²SCAN", "before_relaxation": {"source": "a calculated one from the Alexandria database", "space_group": "P3_121", "cell": {"a": 5.747, "c": 6.624}, "sites": [["Sr", "3a", 0.3494, 0, "1/3"], ["Zn", "3b", 0.4053, 0, "5/6"], ["O", "6c", 0.0939, 0.6842, 0.9438]]}}, "notes_on_the_results": {"notes": ["Through its 6 O, Sr shares edges with 2 Sr and 4 Zn, and corners with 8 Sr (Sr–O–Sr 102 to 158°) and 4 Zn. Through its 4 O, Zn shares edges with 4 Sr, and corners with 4 Sr and 4 Zn (Zn–O–Zn 141°).", "The crystal lies 27 meV per atom above another structure of this formula, a measured one (COD 1540012) in space group Pnma. That structure has a formation energy of −2.323 eV per atom and 13.7 Å³ per atom, and is listed with 16 atoms in its primitive cell. On its own mesh of k-points, that structure's gap is 2.8 eV in r²SCAN.", "The relaxed crystal is itself among the listed phases, one built by analogy with a form of BaZnO₂.", "No moments survive from a start with parallel spins.", "The band gap is indirect, from a point near k = (0, 0, 0.1) to Γ. At their nearest, the two edges' k-points lie 0.09 Å⁻¹ apart. The least direct gap lies at Γ. Here k is in the reciprocal axes of the conventional cell."]}, "run_times": {"relaxation_and_ground_state": ["The learned potential PET-MAD, first guess at the structure, which DFT may not use (12 atoms): 14 s on 4 vCPUs (AMD EPYC).", "r²SCAN single point, 2 runs (12 atoms): 13 s (288 k-points) and 14 s (4×4×4 k-mesh, spin-polarised) on 4 vCPUs (AMD EPYC).", "r²SCAN relaxation (12 atoms, 4×4×4 k-mesh, 4 steps): 11 s on 4 vCPUs (AMD EPYC).", "r²SCAN single point with band energies, 2 runs (12 atoms, 4×4×4 k-mesh): 10 s (bands at 13 k-points) and 15 s (bands at 78 k-points) on 4 vCPUs (AMD EPYC).", "Together these used 5.1 vCPU-minutes."]}}